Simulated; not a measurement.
{"conductor": "Rh (fcc)", "boundary": "Σ11 (113)[1-10] symmetric tilt boundary", "disorientation_deg": 50.5, "guest": "P", "series": ["The resistance that guests add to the Σ11 (113)[1-10] symmetric tilt boundary of Rh (fcc)", "The resistance that P adds to conductors' grain boundaries"], "method": "Landauer transmission at zero bias between two semi-infinite perfect crystals, from plane-wave PAW DFT in our DFT code, in r²SCAN, PBEsol and LAK (the meta-GGA of Lebeda, Aschebrock and Kümmel), all on one structure. The junction's potential comes from a slab of 46 atoms, with about 15 Å or more of each crystal, k-points that span 38 Å or more, a Gaussian smearing of 0.1 eV and no search for lower electronic states. Each crystal's potential comes from a bulk run of its own. The plane waves fade out smoothly around 450 eV in r²SCAN, 360 eV in PBEsol and 570 eV in LAK. The conductance per area, G, is averaged over the electrons' energies at 300 K, with the atoms at rest, and is summed over 1,060 inequivalent k-points in r²SCAN, which the program refined. With G₁ and G₂ the perfect crystals' ballistic conductances, the specific resistance is 1/G − (1/G₁ + 1/G₂)/2, a formula that takes the arriving electrons' directions to be randomised. 1 fΩ m² is 10⁻¹⁵ Ω m². Those sizes and methods are of the cell with 8.35 guests per nm². The clean boundary has the same cutoffs, in its own repeat.", "structure_found_by": "The clean boundary is flat, ordered and at 0 K. 3,020 trials on interatomic potentials, ranked by the learned potential PET-MAD, proposed its forms. r²SCAN relaxed the best in a periodic bicrystal, whose boundaries are about 14 Å apart, and this is the lowest that ended soundly, or the simplest that ties with it. It was then set between two perfect crystals at r²SCAN's lattice, which were held at the offset of that bicrystal's grains, and r²SCAN relaxed the 22 Å between them again, in a slab with about 7 Å or more of each. At 1.19 guests per nm², a learned potential proposed the guest's sites, r²SCAN relaxed 6 of them, and the lowest sound one was taken. Each denser cell starts from that site in a smaller repeat, with no new search, so it needn't be the lowest form at its coverage, and whether it would form wasn't calculated. Every cell was relaxed as a bicrystal with guests at one of its two boundaries, whose grains could part and slide, and then between perfect crystals as the clean one was. The guests are an ordered array, and not a random one. The dilute guest had no moment over 0.1 μB, so no cell has spin.", "tests": "On 15 ordered grain boundaries in 11 conductors, 25 Å of each crystal in the slab changed the resistance by at most 0.5%. Relaxing a region about 10 Å thicker around each of those boundaries changed its resistance by at most 2%. As a second code, SIESTA with TBtrans repeated 200 of our smaller ordered boundaries in PBEsol, on the same structures and by the same formula. Of those, 95 had a guest, and 183 were drawn at random. It gave no result on 2 more. Our DFT code's whole resistance differed from SIESTA's by a median 1.3%, and by at most 20%. In seven null tests, in which the guest was the host's own atom in a shaken supercell, the resistance came within 1.5% of the clean boundary's, and our margin for a real change is twice that. Without the refined run, what the guests add in the main method moved by a median 0.2% of the clean boundary's resistance, and by at most 3%, in 51 cells of 19 cases. A null test at copper's coherent twin was then 3.6% off, so without that run the margin is 7% at a boundary that reflects under a tenth.", "lab_check": "We found no usable measurement of what a known amount of an impurity adds to a boundary's resistance. On elemental metals' clean boundaries this method missed its lab check, as in earlier studies, since real polycrystals resisted up to several times as much.", "the_dilute_site": {"about": "In r²SCAN, PBEsol and RPBE, on r²SCAN's structures, scaled to each method's lattice, at a fixed length and at 0 K. A negative energy favours the boundary over the guest's lowest site in the bulk. In 20 tests, twice the area moved such an energy by about 0.04 eV on average (3 to 6% of the mean size), and by 0.2 eV at most. The lab check above isn't of these energies.", "sort": "an added atom", "distance_from_the_boundary's_plane_A": 0.0, "segregation_energy_eV": {"r²SCAN": -0.78, "PBEsol": -0.61, "RPBE": -0.85}}, "by_coverage": [{"guests_per_nm2": 1.19, "guests'_spacing_along_their_rows_and_between_those_A": [8.9, 9.4], "doubts": ["Some of these results are doubtful; see the notes after them."], "results": {"r²SCAN": {"specific_resistance_fOhm_m2": 0.229, "conductance_per_fOhm_m2": 1.533, "perfect_crystal's_ballistic_conductance_per_fOhm_m2": 2.36, "percent_of_channels_reflected": 35.1, "program's_estimate_of_the_k_sum's_error_in_the_conductance_percent": 0.8}, "PBEsol": {"specific_resistance_fOhm_m2": 0.235, "conductance_per_fOhm_m2": 1.514, "perfect_crystal's_ballistic_conductance_per_fOhm_m2": 2.35, "percent_of_channels_reflected": 35.5, "program's_estimate_of_the_k_sum's_error_in_the_conductance_percent": 0.8}, "LAK": {"specific_resistance_fOhm_m2": 0.223, "conductance_per_fOhm_m2": 1.553, "perfect_crystal's_ballistic_conductance_per_fOhm_m2": 2.37, "percent_of_channels_reflected": 34.6, "program's_estimate_of_the_k_sum's_error_in_the_conductance_percent": 0.9}}, "clean_boundary's_specific_resistance_fOhm_m2": {"r²SCAN": 0.194, "PBEsol": 0.201, "LAK": 0.186}, "added_resistance_fOhm_m2": {"r²SCAN": 0.035, "PBEsol": 0.033, "LAK": 0.037}, "added_as_percent_of_the_clean": {"r²SCAN": 18, "PBEsol": 17, "LAK": 20}, "agreement": "All 3 methods with a value have it raise the resistance, by 17% to 20%.", "in_r²SCAN": {"guest's_neighbours_within_1.25_times_its_shortest_bonds_A": {"Rh": [2.19, 2.19, 2.23, 2.23, 2.23, 2.23, 2.61, 2.61]}, "widening_over_the_clean_boundary_A": 0.1, "grains'_slide_from_the_start_A": 0.0, "largest_change_in_a_distance_under_3.5_A_from_the_start_A": 0.01, "guest's_Bader_charge_e": 0.29}, "notes_on_the_results": {"doubts": ["In r²SCAN and PBEsol and LAK this cell or the clean one lacks the second, refined self-consistent run, so their difference is less sure."]}}, {"guests_per_nm2": 2.78, "guests'_spacing_along_their_rows_and_between_those_A": [6.0, 6.0], "doubts": ["Some of these results are doubtful; see the notes after them."], "results": {"r²SCAN": {"specific_resistance_fOhm_m2": 0.288, "conductance_per_fOhm_m2": 1.405, "perfect_crystal's_ballistic_conductance_per_fOhm_m2": 2.36, "percent_of_channels_reflected": 40.5, "program's_estimate_of_the_k_sum's_error_in_the_conductance_percent": 0.8}, "PBEsol": {"specific_resistance_fOhm_m2": 0.291, "conductance_per_fOhm_m2": 1.394, "perfect_crystal's_ballistic_conductance_per_fOhm_m2": 2.34, "percent_of_channels_reflected": 40.6, "program's_estimate_of_the_k_sum's_error_in_the_conductance_percent": 0.8}, "LAK": {"specific_resistance_fOhm_m2": 0.285, "conductance_per_fOhm_m2": 1.42, "perfect_crystal's_ballistic_conductance_per_fOhm_m2": 2.38, "percent_of_channels_reflected": 40.4, "program's_estimate_of_the_k_sum's_error_in_the_conductance_percent": 0.8}}, "clean_boundary's_specific_resistance_fOhm_m2": {"r²SCAN": 0.194, "PBEsol": 0.201, "LAK": 0.186}, "added_resistance_fOhm_m2": {"r²SCAN": 0.094, "PBEsol": 0.09, "LAK": 0.099}, "added_as_percent_of_the_clean": {"r²SCAN": 48, "PBEsol": 45, "LAK": 53}, "agreement": "All 3 methods with a value have it raise the resistance, by 45% to 53%.", "in_r²SCAN": {"guest's_neighbours_within_1.25_times_its_shortest_bonds_A": {"Rh": [2.18, 2.18, 2.21, 2.21, 2.21, 2.21, 2.71, 2.71]}, "widening_over_the_clean_boundary_A": 0.26, "grains'_slide_from_the_start_A": 0.0, "largest_change_in_a_distance_under_3.5_A_from_the_start_A": 0.23, "guest's_Bader_charge_e": 0.33}, "notes_on_the_results": {"doubts": ["In r²SCAN and PBEsol and LAK this cell or the clean one lacks the second, refined self-consistent run, so their difference is less sure."]}}, {"guests_per_nm2": 8.35, "guests'_spacing_along_their_rows_and_between_those_A": [2.7, 4.5], "doubts": ["Some of these results are doubtful; see the notes after them."], "results": {"r²SCAN": {"specific_resistance_fOhm_m2": 0.509, "conductance_per_fOhm_m2": 1.071, "perfect_crystal's_ballistic_conductance_per_fOhm_m2": 2.35, "percent_of_channels_reflected": 54.5, "program's_estimate_of_the_k_sum's_error_in_the_conductance_percent": 0.7}, "PBEsol": {"specific_resistance_fOhm_m2": 0.511, "conductance_per_fOhm_m2": 1.066, "perfect_crystal's_ballistic_conductance_per_fOhm_m2": 2.34, "percent_of_channels_reflected": 54.4, "program's_estimate_of_the_k_sum's_error_in_the_conductance_percent": 0.6}, "LAK": {"specific_resistance_fOhm_m2": 0.512, "conductance_per_fOhm_m2": 1.073, "perfect_crystal's_ballistic_conductance_per_fOhm_m2": 2.38, "percent_of_channels_reflected": 54.9, "program's_estimate_of_the_k_sum's_error_in_the_conductance_percent": 0.7}}, "clean_boundary's_specific_resistance_fOhm_m2": {"r²SCAN": 0.194, "PBEsol": 0.201, "LAK": 0.186}, "added_resistance_fOhm_m2": {"r²SCAN": 0.315, "PBEsol": 0.309, "LAK": 0.326}, "added_as_percent_of_the_clean": {"r²SCAN": 162, "PBEsol": 154, "LAK": 175}, "agreement": "All 3 methods with a value have it raise the resistance, by 154% to 175%.", "in_r²SCAN": {"guest's_neighbours_within_1.25_times_its_shortest_bonds_A": {"Rh": [2.33, 2.33, 2.33, 2.33, 2.43, 2.45, 2.45, 2.84], "P": [2.69, 2.69]}, "widening_over_the_clean_boundary_A": 0.8, "grains'_slide_from_the_start_A": 0.85, "largest_change_in_a_distance_under_3.5_A_from_the_start_A": 0.85, "guest's_Bader_charge_e": 0.16}, "notes_on_the_results": {"doubts": ["From its start at the searched site the grains slid by 0.8 Å, and neighbours' distances changed by up to 0.8 Å. So the boundary has changed its form, and the added resistance includes that.", "In r²SCAN and PBEsol and LAK this cell or the clean one lacks the second, refined self-consistent run, so their difference is less sure."]}}], "the_boundary": {"about": "In r²SCAN, for the clean boundary in the periodic bicrystal. A bond joins atoms within 3.24 Å. An atom is disturbed if its neighbours lie, as a root mean square, over a tenth of the shortest bond from their places in either grain.", "lattice_constants_A": [3.801, 3.801, 3.801], "energy_J_m2": 0.515, "excess_volume_A3_per_A2": 0.12, "repeat's_area_A2": 12.0, "the_boundary's_plane_is": "a mirror", "disturbed_atoms_per_nm2": 25.0, "net_bonds_missing_per_nm2": 8.3, "shortest_distances_A": {"bicrystal": {"Rh–Rh": 2.53}, "bulk": {"Rh–Rh": 2.69}}}, "structure_at_8.35_guests_per_nm2": {"guest's_place_among_the_atoms_between_counted_from_0": 10, "repeat_in_the_plane_A": [[2.6874, 0.0, 0.0], [1.3437, 4.4566, 0.0]], "lower_crystal": {"fills_the_heights_below_A": 2.926, "vectors_A": [[-2.6874, 0.0, 0.0], [1.3437, -4.4566, 0.0], [1.3437, -2.0257, 1.1459]], "atoms_A": [["Rh", 1.343, -0.016, 6.936]]}, "atoms_between_A": [["Rh", 1.343, 1.604, 3.507], ["Rh", 1.343, 4.035, 4.645], ["Rh", 2.687, 2.012, 5.8], ["Rh", 2.687, 4.445, 6.94], ["Rh", 1.343, 2.418, 8.08], ["Rh", 2.687, 0.378, 9.235], ["Rh", 2.687, 2.813, 10.359], ["Rh", 1.343, 0.82, 11.503], ["Rh", 1.343, 3.226, 12.708], ["Rh", 2.687, 1.138, 13.869], ["P", 2.687, 3.863, 14.65], ["Rh", 1.344, 2.406, 15.873], ["Rh", 1.344, -0.001, 17.007], ["Rh", 2.687, 1.965, 18.195], ["Rh", 1.344, 3.993, 19.321], ["Rh", 1.344, 1.572, 20.473], ["Rh", 2.687, 3.598, 21.603], ["Rh", 2.687, 1.167, 22.755], ["Rh", 1.344, 3.193, 23.899], ["Rh", 1.344, 0.759, 25.041]], "upper_crystal": {"fills_the_heights_above_A": 25.622, "vectors_A": [[2.6874, 0.0, 0.0], [-1.3437, 4.4566, 0.0], [-1.3437, 2.0257, 1.1459]], "atoms_A": [["Rh", 1.344, -0.862, 21.611]]}}, "run_times": ["r²SCAN relaxation between two leads, in our DFT code, 2 runs (31 to 32 atoms): 23 to 55 s each on 16 vCPUs (AMD EPYC).", "r²SCAN relaxation of a bicrystal and its third vector, in our DFT code (169 atoms): 133 s on 32 vCPUs (AMD EPYC).", "r²SCAN relaxation of a bicrystal and its third vector, in our DFT code (168 atoms): 12 s on one H200.", "r²SCAN relaxation between two leads, in our DFT code (204 atoms): 31 s on one H100.", "r²SCAN transmission in our DFT code, 2 runs (136 to 302 atoms): 113 to 487 s each on one H100.", "PBEsol transmission in our DFT code, 2 runs (136 to 302 atoms): 104 to 422 s each on one H100.", "LAK transmission in our DFT code, 2 runs (136 to 302 atoms): 108 to 617 s each on one H100.", "r²SCAN transmission in our DFT code, 2 runs (45 to 46 atoms): 220 to 458 s each on 16 vCPUs (AMD EPYC).", "PBEsol transmission in our DFT code, 2 runs (45 to 46 atoms): 191 to 558 s each on 16 vCPUs (AMD EPYC, Intel Xeon).", "LAK transmission in our DFT code, 2 runs (45 to 46 atoms): 485 to 866 s each on 16 vCPUs (AMD EPYC, Intel Xeon).", "r²SCAN relaxation of a bicrystal and its third vector, in our DFT code, 4 runs (24 to 73 atoms): 20 to 210 s each on 16 vCPUs (AMD EPYC, Intel Xeon).", "r²SCAN relaxation between two leads, in our DFT code (94 atoms): 291 s on 32 vCPUs (Intel Xeon)."]}